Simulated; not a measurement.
{"material": "amorphous Hf₀.₈Er₀.₂O₁.₉ on InP", "family": "amorphous insulators on silicon, germanium and other cubic channels", "design": {"channel": "InP", "host": "Hf", "guest": "Er", "share": 0.2, "nitrogen": 0}, "what": "one periodic stack of amorphous Hf₀.₈Er₀.₂O₁.₉ and InP(001), with two interfaces", "formula": "Er10Hf40In48O107P40", "method": "A stack is periodic, with two abrupt interfaces on InP(001), and has no native oxide, interlayer, hydrogen or fixed charge. Both of the channel's faces end in In. The insulator has just enough extra anions to take the electrons of the faces' cut bonds. The insulator was melted and quenched between the faces by the learned potential PET-MAD, with every mass set to 25 u, under restraints that keep the channel whole, its back bonds free of anions, the anions apart and the film unpolarised. Then r²SCAN relaxed it for up to about eight steps at one k-point, with the channel's inner planes held, and lined up the two sides by the potentials at their atoms. The insulator's edges are medians over 6 cells of the glass alone, which PET-MAD quenched and r²SCAN relaxed. They are from PBE0 with 1/ε∞ of exact exchange, in one snapshot of PET-MAD's zero-point and 300 K vibrations. The channel's edges are HSE06's at r²SCAN's lattice, with the valence edge raised as spin–orbit coupling raises r²SCAN's. The code is our DFT code, but for the channel's lattice and spin–orbit shift and the glass's ε∞, which are VASP's.", "check_against_measurements": {"summary": "This method failed its check, against internal photoemission from one group on 12 channels and photoemission from seven groups on silicon. Between channels, a change in the insulator's conduction edge over the channel's valence edge was 0.68 eV off (root mean square), where 0.5 was allowed and predicting no change gives 0.70. A change of insulator was 0.69 eV off for electrons, against 0.64, and 0.87 for holes, against 0.92. Without silica, both were about twice as far off as predicting no change. Against internal photoemission, the conduction edges of insulators other than silica lay 0.5 eV too low on silicon, on average, and 0.5 eV too high on germanium. Barriers for holes were 0.7 eV too high on average, and Al₂O₃'s and HfO₂'s on silicon 0.9 to 2.3 eV too high. Nine of the alloy channels weren't compared, SiGe among them. The channel's gap, which the barrier for electrons subtracts, is unchecked, as are the density, the permittivity and the bonds.", "properties": {}}, "known_limit": "Where our DFT code holds a lanthanide's 4f shell in the core, it uses pslibrary's PAW files with an added f projector. That projector was set by agreement with VASP, so a repeat in VASP isn't wholly independent.", "caveats": ["The potential feels no long-range field, and it sets where the ions near the interface end up, and so the interface's dipole. Melting eight pairs again in r²SCAN moved their mean barriers by up to 0.7 eV, and the standard errors leave that out.", "A stack has a gap if r²SCAN gives it over 0.3 eV at its one k-point. The others are averaged in, and the mean is unsound if they are the majority.", "The learned potential treated Er as Y. DFT has Er with its 4f shell in the core, so the edges leave out any 4f levels.", "By our own rule, a cell is partly crystallised if its cations' strongest Bragg peak is over half a perfect crystal's. Glassy ones have 0.15 to 0.4 of it, and some lie between.", "The hybrid's gaps of these glasses can miss those of real films by about 2 eV either way. Silica's is 9.9 eV against a measured 8.9 (Afanas'ev and Stesmans, 2000)."], "this_stack": {"electron_barrier_ev": 2.925, "hole_barrier_ev": 1.982, "r2scan_gap_at_one_k_point_ev": 1.73}, "mean_of_all_stacks": {"electron_barrier_ev": 2.725, "hole_barrier_ev": 2.181, "percent_with_a_gap": 100.0}, "partly_crystallised": false, "strongest_bragg_peak_of_the_cations": 0.219, "mean_atom_of_the_channel_faces": {"bonds_to_insulator_anions": 2.375, "bonds_to_insulator_cations": 0.0, "bonds_along_the_face": 0.0, "share_with_under_four_bonds": 0.0}, "largest_force_left_ev_angstrom": 0.099, "quench_ps": 14.1, "structure_from_learned_potential": {"lattice_angstrom": [[11.81, 0.0, 0.0], [0.0, 11.81, 0.0], [0.0, 0.0, 32.282]], "sites_fractional": [["In", 0.0104, 0.9938, 0.4518], ["In", 0.2268, 0.2212, 0.4671], ["In", 0.0114, 0.4875, 0.4592], ["In", 0.248, 0.7523, 0.4544], ["In", 0.4798, 0.0068, 0.4737], ["In", 0.7698, 0.2737, 0.451], ["In", 0.5406, 0.5351, 0.4591], ["In", 0.7682, 0.7646, 0.4506], ["P", 0.1331, 0.3603, 0.4148], ["P", 0.3795, 0.1312, 0.4181], ["P", 0.1304, 0.8721, 0.4058], ["P", 0.3864, 0.6282, 0.4152], ["P", 0.6247, 0.3843, 0.4114], ["P", 0.8781, 0.1245, 0.4121], ["P", 0.6176, 0.8879, 0.4176], ["P", 0.8868, 0.6213, 0.4117], ["In", 0.0033, 0.2509, 0.3657], ["In", 0.2592, 0.0081, 0.367], ["In", 0.9996, 0.7472, 0.3643], ["In", 0.2536, 0.498, 0.3692], ["In", 0.4981, 0.2516, 0.3675], ["In", 0.7461, 0.9987, 0.3672], ["In", 0.5057, 0.7573, 0.3673], ["In", 0.755, 0.5063, 0.3655], ["P", 0.125, 0.125, 0.3201], ["P", 0.375, 0.375, 0.3201], ["P", 0.125, 0.625, 0.3201], ["P", 0.375, 0.875, 0.3201], ["P", 0.625, 0.125, 0.3201], ["P", 0.875, 0.375, 0.3201], ["P", 0.625, 0.625, 0.3201], ["P", 0.875, 0.875, 0.3201], ["In", 0.0, 0.0, 0.2744], ["In", 0.25, 0.25, 0.2744], ["In", 0.0, 0.5, 0.2744], ["In", 0.25, 0.75, 0.2744], ["In", 0.5, 0.0, 0.2744], ["In", 0.75, 0.25, 0.2744], ["In", 0.5, 0.5, 0.2744], ["In", 0.75, 0.75, 0.2744], ["P", 0.125, 0.375, 0.2286], ["P", 0.375, 0.125, 0.2286], ["P", 0.125, 0.875, 0.2286], ["P", 0.375, 0.625, 0.2286], ["P", 0.625, 0.375, 0.2286], ["P", 0.875, 0.125, 0.2286], ["P", 0.625, 0.875, 0.2286], ["P", 0.875, 0.625, 0.2286], ["In", 0.0, 0.25, 0.1829], ["In", 0.25, 0.0, 0.1829], ["In", 0.0, 0.75, 0.1829], ["In", 0.25, 0.5, 0.1829], ["In", 0.5, 0.25, 0.1829], ["In", 0.75, 0.0, 0.1829], ["In", 0.5, 0.75, 0.1829], ["In", 0.75, 0.5, 0.1829], ["P", 0.125, 0.125, 0.1372], ["P", 0.375, 0.375, 0.1372], ["P", 0.125, 0.625, 0.1372], ["P", 0.375, 0.875, 0.1372], ["P", 0.625, 0.125, 0.1372], ["P", 0.875, 0.375, 0.1372], ["P", 0.625, 0.625, 0.1372], ["P", 0.875, 0.875, 0.1372], ["In", 0.0059, 0.9965, 0.0926], ["In", 0.2464, 0.2518, 0.0877], ["In", 0.9977, 0.4955, 0.0891], ["In", 0.2523, 0.7493, 0.0921], ["In", 0.4931, 0.0058, 0.0924], ["In", 0.7498, 0.2557, 0.0909], ["In", 0.4997, 0.4983, 0.0905], ["In", 0.7527, 0.7456, 0.0929], ["P", 0.1041, 0.3575, 0.0391], ["P", 0.3773, 0.1246, 0.0412], ["P", 0.1391, 0.8835, 0.0446], ["P", 0.3641, 0.6168, 0.0456], ["P", 0.6345, 0.3853, 0.0426], ["P", 0.8769, 0.1192, 0.0477], ["P", 0.6136, 0.8663, 0.0527], ["P", 0.8693, 0.6242, 0.0435], ["In", 0.005, 0.1883, 0.9901], ["In", 0.2719, 0.9886, 0.9906], ["In", 0.0124, 0.7497, 0.0068], ["In", 0.2138, 0.5091, 0.0013], ["In", 0.5249, 0.2385, 0.0015], ["In", 0.7413, 0.9887, 0.0125], ["In", 0.4918, 0.7472, 0.0045], ["In", 0.7293, 0.5283, 0.9888], ["Hf", 0.9716, 0.425, 0.6727], ["O", 0.0595, 0.9796, 0.8848], ["O", 0.5684, 0.5268, 0.6064], ["Hf", 0.7201, 0.4546, 0.631], ["O", 0.2247, 0.286, 0.5278], ["O", 0.214, 0.9763, 0.7687], ["O", 0.3726, 0.62, 0.6159], ["Hf", 0.59, 0.195, 0.5459], ["O", 0.0347, 0.4785, 0.5298], ["O", 0.2614, 0.9766, 0.9234], ["O", 0.4763, 0.3186, 0.5591], ["Hf", 0.9717, 0.9298, 0.6731], ["O", 0.7147, 0.432, 0.9342], ["O", 0.9704, 0.7037, 0.5537], ["O", 0.0538, 0.22, 0.7621], ["Hf", 0.86, 0.1753, 0.8728], ["O", 0.4898, 0.3107, 0.9466], ["Hf", 0.1577, 0.8495, 0.8989], ["Hf", 0.131, 0.3706, 0.7479], ["O", 0.5375, 0.9289, 0.615], ["Hf", 0.9153, 0.9437, 0.92], ["Hf", 0.5807, 0.3525, 0.8976], ["O", 0.4666, 0.8208, 0.764], ["Hf", 0.1641, 0.1071, 0.7377], ["Hf", 0.3031, 0.2771, 0.6713], ["O", 0.2008, 0.2922, 0.9054], ["O", 0.6202, 0.892, 0.9244], ["O", 0.7883, 0.0191, 0.8855], ["O", 0.4152, 0.6162, 0.8054], ["O", 0.9792, 0.4437, 0.608], ["O", 0.9108, 0.2198, 0.5779], ["O", 0.0996, 0.7043, 0.875], ["O", 0.7144, 0.0876, 0.75], ["Hf", 0.387, 0.5301, 0.7509], ["O", 0.5193, 0.9619, 0.7018], ["O", 0.7877, 0.6244, 0.7312], ["O", 0.1332, 0.3649, 0.6817], ["O", 0.8638, 0.1338, 0.8128], ["Hf", 0.4824, 0.557, 0.6646], ["O", 0.0937, 0.6176, 0.9725], ["O", 0.5124, 0.4231, 0.7625], ["Hf", 0.9202, 0.6937, 0.7089], ["Hf", 0.9099, 0.8584, 0.5409], ["O", 0.993, 0.6901, 0.7684], ["O", 0.3928, 0.1216, 0.6211], ["O", 0.9209, 0.594, 0.8533], ["O", 0.2984, 0.8055, 0.872], ["Hf", 0.1677, 0.1226, 0.9004], ["Hf", 0.8472, 0.9972, 0.7697], ["O", 0.6127, 0.0182, 0.5193], ["O", 0.526, 0.6211, 0.7238], ["O", 0.6922, 0.2166, 0.8911], ["Hf", 0.3265, 0.414, 0.8988], ["O", 0.7341, 0.8935, 0.7949], ["Hf", 0.3771, 0.7885, 0.8161], ["O", 0.0905, 0.8063, 0.7035], ["O", 0.7095, 0.3211, 0.5913], ["O", 0.8459, 0.6255, 0.9411], ["Hf", 0.4528, 0.7954, 0.7042], ["O", 0.5046, 0.7513, 0.8599], ["O", 0.0314, 0.2001, 0.873], ["Hf", 0.6554, 0.9263, 0.5676], ["Hf", 0.5584, 0.5963, 0.8453], ["O", 0.4303, 0.1311, 0.5261], ["O", 0.5459, 0.7634, 0.5601], ["O", 0.0167, 0.013, 0.7279], ["Hf", 0.2692, 0.9936, 0.6301], ["O", 0.3333, 0.8511, 0.6599], ["Hf", 0.9501, 0.623, 0.6101], ["Er", 0.8333, 0.7429, 0.8187], ["Er", 0.1938, 0.6918, 0.6616], ["O", 0.3937, 0.8586, 0.9713], ["O", 0.1519, 0.0641, 0.4839], ["O", 0.1747, 0.2335, 0.6115], ["O", 0.6735, 0.1637, 0.6725], ["O", 0.3305, 0.3711, 0.6109], ["O", 0.3459, 0.8992, 0.486], ["O", 0.8203, 0.8829, 0.9677], ["O", 0.5336, 0.7277, 0.6556], ["O", 0.6309, 0.6739, 0.9723], ["O", 0.212, 0.7542, 0.7947], ["Hf", 0.0672, 0.3687, 0.8707], ["O", 0.4433, 0.9542, 0.8293], ["Hf", 0.6567, 0.6368, 0.5451], ["O", 0.8804, 0.383, 0.4795], ["O", 0.8415, 0.5562, 0.6562], ["O", 0.1462, 0.1133, 0.9663], ["O", 0.875, 0.346, 0.8564], ["O", 0.0548, 0.4062, 0.8094], ["O", 0.7053, 0.2572, 0.5101], ["Hf", 0.095, 0.8518, 0.7651], ["O", 0.4398, 0.2899, 0.8654], ["O", 0.8188, 0.9639, 0.5765], ["O", 0.3738, 0.4416, 0.6906], ["Er", 0.1124, 0.5987, 0.8149], ["O", 0.3061, 0.8714, 0.5812], ["O", 0.1351, 0.612, 0.471], ["O", 0.2625, 0.1178, 0.8504], ["O", 0.3051, 0.481, 0.9512], ["O", 0.0366, 0.8184, 0.9442], ["O", 0.6669, 0.444, 0.8528], ["O", 0.9109, 0.1202, 0.9376], ["O", 0.2602, 0.2599, 0.7352], ["O", 0.4584, 0.2111, 0.6884], ["O", 0.8657, 0.8617, 0.7175], ["Hf", 0.4184, 0.4828, 0.5715], ["O", 0.8922, 0.8768, 0.4797], ["O", 0.4763, 0.4989, 0.8885], ["Hf", 0.4365, 0.7849, 0.6055], ["Hf", 0.5373, 0.0788, 0.6559], ["Hf", 0.7255, 0.7561, 0.9269], ["Er", 0.4393, 0.8899, 0.9036], ["Hf", 0.2215, 0.943, 0.5271], ["O", 0.623, 0.4606, 0.6817], ["O", 0.9118, 0.073, 0.6458], ["Hf", 0.6481, 0.0649, 0.9188], ["O", 0.3331, 0.6614, 0.7045], ["O", 0.7463, 0.7854, 0.5418], ["O", 0.6454, 0.1057, 0.596], ["O", 0.6793, 0.6337, 0.4835], ["O", 0.734, 0.3674, 0.7574], ["Hf", 0.7899, 0.1859, 0.626], ["O", 0.7847, 0.5497, 0.5756], ["Hf", 0.0051, 0.6284, 0.9181], ["O", 0.235, 0.1017, 0.6805], ["O", 0.9672, 0.4193, 0.7342], ["O", 0.5205, 0.535, 0.5239], ["O", 0.4951, 0.0728, 0.8963], ["Er", 0.8922, 0.3119, 0.7852], ["O", 0.27, 0.5273, 0.5463], ["O", 0.047, 0.9559, 0.5451], ["O", 0.9329, 0.771, 0.6441], ["O", 0.7001, 0.6471, 0.8804], ["O", 0.2298, 0.065, 0.5712], ["Er", 0.8612, 0.375, 0.5465], ["O", 0.0393, 0.5897, 0.6767], ["O", 0.9859, 0.459, 0.914], ["Er", 0.5949, 0.2492, 0.7374], ["O", 0.2229, 0.5049, 0.7662], ["Er", 0.5729, 0.9753, 0.7732], ["O", 0.1235, 0.6186, 0.6012], ["Hf", 0.804, 0.4946, 0.884], ["Hf", 0.3282, 0.214, 0.5696], ["Hf", 0.6635, 0.5229, 0.748], ["O", 0.178, 0.7826, 0.516], ["Er", 0.1477, 0.4027, 0.5823], ["O", 0.9632, 0.892, 0.8013], ["Er", 0.0421, 0.1003, 0.5913], ["O", 0.857, 0.809, 0.8879], ["Hf", 0.1305, 0.6264, 0.5338], ["O", 0.8318, 0.3286, 0.6589], ["O", 0.5066, 0.1493, 0.7873], ["Hf", 0.4242, 0.1301, 0.8412], ["O", 0.1066, 0.9544, 0.6333], ["O", 0.6723, 0.62, 0.7991], ["O", 0.6404, 0.1063, 0.9785], ["O", 0.2007, 0.4846, 0.8656]]}, "structure_after_r2scan": {"lattice_angstrom": [[11.81, 0.0, 0.0], [0.0, 11.81, 0.0], [0.0, 0.0, 32.282]], "sites_fractional": [["In", 0.0092, 0.9979, 0.4513], ["In", 0.224, 0.225, 0.4661], ["In", 0.0056, 0.489, 0.4592], ["In", 0.2428, 0.7542, 0.4541], ["In", 0.4721, 0.0101, 0.4734], ["In", 0.7665, 0.2736, 0.4511], ["In", 0.5313, 0.5298, 0.4578], ["In", 0.7588, 0.7691, 0.4557], ["P", 0.1291, 0.3631, 0.4142], ["P", 0.3765, 0.1341, 0.4175], ["P", 0.1282, 0.8747, 0.4052], ["P", 0.3817, 0.6292, 0.4144], ["P", 0.6219, 0.3827, 0.4105], ["P", 0.8754, 0.1259, 0.4115], ["P", 0.613, 0.8894, 0.4182], ["P", 0.8805, 0.627, 0.414], ["In", 0.002, 0.2507, 0.3657], ["In", 0.2592, 0.0083, 0.367], ["In", 0.9976, 0.7458, 0.3653], ["In", 0.2517, 0.498, 0.3691], ["In", 0.4977, 0.2502, 0.367], ["In", 0.7444, 0.9967, 0.3678], ["In", 0.5057, 0.7568, 0.3678], ["In", 0.7552, 0.5077, 0.3667], ["P", 0.125, 0.125, 0.3201], ["P", 0.375, 0.375, 0.3201], ["P", 0.125, 0.625, 0.3201], ["P", 0.375, 0.875, 0.3201], ["P", 0.625, 0.125, 0.3201], ["P", 0.875, 0.375, 0.3201], ["P", 0.625, 0.625, 0.3201], ["P", 0.875, 0.875, 0.3201], ["In", 0.0, 0.0, 0.2744], ["In", 0.25, 0.25, 0.2744], ["In", 0.0, 0.5, 0.2744], ["In", 0.25, 0.75, 0.2744], ["In", 0.5, 0.0, 0.2744], ["In", 0.75, 0.25, 0.2744], ["In", 0.5, 0.5, 0.2744], ["In", 0.75, 0.75, 0.2744], ["P", 0.125, 0.375, 0.2286], ["P", 0.375, 0.125, 0.2286], ["P", 0.125, 0.875, 0.2286], ["P", 0.375, 0.625, 0.2286], ["P", 0.625, 0.375, 0.2286], ["P", 0.875, 0.125, 0.2286], ["P", 0.625, 0.875, 0.2286], ["P", 0.875, 0.625, 0.2286], ["In", 0.0, 0.25, 0.1829], ["In", 0.25, 0.0, 0.1829], ["In", 0.0, 0.75, 0.1829], ["In", 0.25, 0.5, 0.1829], ["In", 0.5, 0.25, 0.1829], ["In", 0.75, 0.0, 0.1829], ["In", 0.5, 0.75, 0.1829], ["In", 0.75, 0.5, 0.1829], ["P", 0.125, 0.125, 0.1372], ["P", 0.375, 0.375, 0.1372], ["P", 0.125, 0.625, 0.1372], ["P", 0.375, 0.875, 0.1372], ["P", 0.625, 0.125, 0.1372], ["P", 0.875, 0.375, 0.1372], ["P", 0.625, 0.625, 0.1372], ["P", 0.875, 0.875, 0.1372], ["In", 0.0066, 0.9955, 0.0918], ["In", 0.2467, 0.2512, 0.0875], ["In", 0.9975, 0.4958, 0.0886], ["In", 0.2525, 0.749, 0.0911], ["In", 0.4935, 0.005, 0.0922], ["In", 0.7507, 0.255, 0.0907], ["In", 0.4999, 0.4981, 0.0899], ["In", 0.7532, 0.7448, 0.0924], ["P", 0.1039, 0.3572, 0.0385], ["P", 0.3768, 0.123, 0.0408], ["P", 0.1399, 0.8838, 0.0429], ["P", 0.3636, 0.6153, 0.0437], ["P", 0.6374, 0.3869, 0.0422], ["P", 0.8763, 0.1177, 0.0467], ["P", 0.6117, 0.8637, 0.0521], ["P", 0.8689, 0.6237, 0.0421], ["In", 0.0046, 0.1887, 0.9892], ["In", 0.2712, 0.9908, 0.9883], ["In", 0.0128, 0.7481, 0.0053], ["In", 0.213, 0.5077, 0.9993], ["In", 0.5284, 0.2362, 0.0031], ["In", 0.7398, 0.9862, 0.0119], ["In", 0.489, 0.7495, 0.0024], ["In", 0.7288, 0.5308, 0.9868], ["Hf", 0.9647, 0.4264, 0.6705], ["O", 0.0536, 0.9778, 0.883], ["O", 0.5581, 0.5255, 0.6058], ["Hf", 0.7106, 0.4556, 0.6294], ["O", 0.2193, 0.2916, 0.5261], ["O", 0.2007, 0.9787, 0.7666], ["O", 0.3652, 0.6221, 0.6147], ["Hf", 0.5831, 0.199, 0.5457], ["O", 0.0274, 0.4826, 0.5289], ["O", 0.2561, 0.9771, 0.9215], ["O", 0.4671, 0.3213, 0.5581], ["Hf", 0.9621, 0.9301, 0.6708], ["O", 0.7094, 0.4361, 0.932], ["O", 0.9605, 0.7053, 0.5522], ["O", 0.0409, 0.2227, 0.7598], ["Hf", 0.8509, 0.1756, 0.869], ["O", 0.4988, 0.3005, 0.9469], ["Hf", 0.1521, 0.8496, 0.8982], ["Hf", 0.1207, 0.3732, 0.7461], ["O", 0.5226, 0.934, 0.6134], ["Hf", 0.9099, 0.9456, 0.9187], ["Hf", 0.5733, 0.3542, 0.8969], ["O", 0.4541, 0.8238, 0.7632], ["Hf", 0.1504, 0.1093, 0.7356], ["Hf", 0.3002, 0.2784, 0.6716], ["O", 0.1902, 0.2942, 0.9012], ["O", 0.6129, 0.8936, 0.9219], ["O", 0.7819, 0.0224, 0.8855], ["O", 0.4078, 0.6164, 0.8043], ["O", 0.9727, 0.4443, 0.6055], ["O", 0.8986, 0.2177, 0.5755], ["O", 0.093, 0.7053, 0.8734], ["O", 0.6999, 0.0846, 0.7483], ["Hf", 0.3776, 0.529, 0.7501], ["O", 0.508, 0.9635, 0.701], ["O", 0.7775, 0.621, 0.7278], ["O", 0.1251, 0.3663, 0.6801], ["O", 0.8518, 0.1363, 0.8095], ["Hf", 0.4734, 0.5593, 0.6636], ["O", 0.0914, 0.6152, 0.9703], ["O", 0.5028, 0.4211, 0.7613], ["Hf", 0.9102, 0.6937, 0.708], ["Hf", 0.9038, 0.8597, 0.5391], ["O", 0.9822, 0.6905, 0.7669], ["O", 0.3806, 0.13, 0.6225], ["O", 0.9149, 0.5961, 0.8506], ["O", 0.2924, 0.8048, 0.8712], ["Hf", 0.1569, 0.124, 0.8985], ["Hf", 0.8338, 0.9947, 0.7671], ["O", 0.6066, 0.0221, 0.5182], ["O", 0.5145, 0.6211, 0.7234], ["O", 0.684, 0.2168, 0.8884], ["Hf", 0.315, 0.4162, 0.8939], ["O", 0.7212, 0.8927, 0.7933], ["Hf", 0.368, 0.7865, 0.8155], ["O", 0.0822, 0.8075, 0.7021], ["O", 0.6985, 0.3205, 0.5898], ["O", 0.8414, 0.6291, 0.9392], ["Hf", 0.4391, 0.7965, 0.7036], ["O", 0.4972, 0.7518, 0.8589], ["O", 0.0224, 0.2, 0.8687], ["Hf", 0.6441, 0.9261, 0.5658], ["Hf", 0.5524, 0.5976, 0.8438], ["O", 0.4217, 0.133, 0.5256], ["O", 0.5488, 0.7649, 0.5626], ["O", 0.0044, 0.0144, 0.7255], ["Hf", 0.26, 0.9953, 0.6293], ["O", 0.3205, 0.8512, 0.6589], ["Hf", 0.9436, 0.6248, 0.6087], ["Er", 0.8226, 0.7457, 0.8189], ["Er", 0.1833, 0.695, 0.6606], ["O", 0.3918, 0.8598, 0.9684], ["O", 0.1508, 0.0675, 0.483], ["O", 0.1564, 0.2379, 0.6059], ["O", 0.6643, 0.1655, 0.6716], ["O", 0.3191, 0.3714, 0.6099], ["O", 0.3404, 0.8989, 0.4864], ["O", 0.8144, 0.8822, 0.9658], ["O", 0.5226, 0.7307, 0.6557], ["O", 0.6272, 0.6747, 0.9701], ["O", 0.2005, 0.7552, 0.7938], ["Hf", 0.0561, 0.3694, 0.8675], ["O", 0.435, 0.954, 0.8286], ["Hf", 0.6498, 0.6367, 0.5413], ["O", 0.8784, 0.379, 0.4804], ["O", 0.8337, 0.5567, 0.653], ["O", 0.1483, 0.1191, 0.9647], ["O", 0.867, 0.347, 0.8533], ["O", 0.0431, 0.4089, 0.8064], ["O", 0.696, 0.2604, 0.5091], ["Hf", 0.0842, 0.8526, 0.7639], ["O", 0.4286, 0.2897, 0.8656], ["O", 0.8064, 0.9443, 0.5786], ["O", 0.367, 0.4417, 0.6896], ["Er", 0.0992, 0.6013, 0.8132], ["O", 0.2975, 0.8714, 0.5801], ["O", 0.133, 0.6129, 0.4701], ["O", 0.2547, 0.1165, 0.8495], ["O", 0.2989, 0.4728, 0.9482], ["O", 0.0307, 0.8179, 0.9431], ["O", 0.6599, 0.4453, 0.8511], ["O", 0.9153, 0.1192, 0.9359], ["O", 0.2497, 0.2614, 0.7346], ["O", 0.4524, 0.2129, 0.6898], ["O", 0.8551, 0.8615, 0.7158], ["Hf", 0.4096, 0.4842, 0.5711], ["O", 0.8924, 0.883, 0.4779], ["O", 0.4687, 0.4984, 0.8864], ["Hf", 0.4279, 0.7872, 0.6049], ["Hf", 0.5284, 0.0806, 0.6555], ["Hf", 0.7194, 0.7591, 0.9251], ["Er", 0.4335, 0.8918, 0.9011], ["Hf", 0.214, 0.9456, 0.5264], ["O", 0.6161, 0.4653, 0.6805], ["O", 0.9037, 0.0744, 0.6433], ["Hf", 0.6399, 0.0674, 0.9178], ["O", 0.3211, 0.6612, 0.7029], ["O", 0.7356, 0.7887, 0.5282], ["O", 0.6402, 0.1034, 0.5947], ["O", 0.6712, 0.6226, 0.4801], ["O", 0.7249, 0.3652, 0.7559], ["Hf", 0.781, 0.1874, 0.6249], ["O", 0.774, 0.5489, 0.5726], ["Hf", 0.0002, 0.6278, 0.9166], ["O", 0.2224, 0.1058, 0.6786], ["O", 0.9559, 0.4194, 0.7317], ["O", 0.5096, 0.5406, 0.5231], ["O", 0.4867, 0.0726, 0.8953], ["Er", 0.884, 0.3138, 0.7828], ["O", 0.2614, 0.5297, 0.5457], ["O", 0.0357, 0.9642, 0.5436], ["O", 0.9257, 0.7716, 0.6427], ["O", 0.6958, 0.651, 0.8775], ["O", 0.2225, 0.0658, 0.5711], ["Er", 0.8554, 0.3761, 0.5465], ["O", 0.0313, 0.5912, 0.6751], ["O", 0.9764, 0.4591, 0.9114], ["Er", 0.5886, 0.2454, 0.7381], ["O", 0.2124, 0.5072, 0.7654], ["Er", 0.5607, 0.9749, 0.7724], ["O", 0.1164, 0.6231, 0.6003], ["Hf", 0.7974, 0.4967, 0.8814], ["Hf", 0.318, 0.2168, 0.5687], ["Hf", 0.654, 0.521, 0.7462], ["O", 0.1644, 0.7877, 0.5147], ["Er", 0.1405, 0.4058, 0.58], ["O", 0.9496, 0.8912, 0.7994], ["Er", 0.0337, 0.1042, 0.5904], ["O", 0.8492, 0.8134, 0.8851], ["Hf", 0.1235, 0.6295, 0.5327], ["O", 0.8241, 0.3309, 0.6564], ["O", 0.5005, 0.1481, 0.7871], ["Hf", 0.4163, 0.1294, 0.8407], ["O", 0.0977, 0.9574, 0.632], ["O", 0.6658, 0.6198, 0.7973], ["O", 0.6399, 0.1032, 0.9779], ["O", 0.1882, 0.4878, 0.862]]}, "definitions": "The barrier for holes is the channel's valence edge less the insulator's, and that for electrons is the insulator's conduction edge less the channel's. By our own rule, the glass's valence edge passes over one filled level for every 20 anions, which in oxides usually puts it 0.2 to 0.7 eV under the highest, and with nitrogen can put it further. Its conduction edge passes over up to as many empty levels that are spread over fewer than ten atoms.", "run_times": ["r²SCAN and HSE06 on the channel's crystal in our DFT code (8 atoms): 28 s on 16 vCPUs (AMD EPYC).", "melt, quench and vibrations of the glass with PET-MAD, 6 runs (87 atoms): 873 to 2,507 s each on 4 vCPUs (AMD EPYC, Intel Xeon).", "r²SCAN relaxation of the glass in our DFT code, 6 runs (87 atoms): 126 to 917 s each on 16 vCPUs (AMD EPYC, Intel Xeon).", "levels of the glass in our DFT code, once with HSE06 and twice with dielectric-dependent PBE0, 6 runs (87 atoms): 383 to 683 s each on 16 vCPUs (Intel Xeon).", "melt and quench of the insulator on the channel with PET-MAD, 10 runs (245 atoms): 851 to 1,421 s each on 16 vCPUs (AMD EPYC).", "r²SCAN relaxation of the stack in our DFT code, 10 runs (245 atoms): 299 to 832 s each on 16 vCPUs (AMD EPYC, Intel Xeon)."]}